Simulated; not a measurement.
{"formula": "KNaPtP2", "space_group": "Cmcm", "property": "relaxed structure and formation energy", "method": {"name": "r²SCAN", "program": "our DFT code", "known_error": "On compounds other than oxides and halides in our tests, it missed measured formation enthalpies by 0.06 eV per atom and volumes by 1.6% on average. Its competing phases and elements may have used any of our builds. Put on one zero, their energies agreed within 0.13 meV per atom in nine of ten, but about one magnetic run in fifty ended in another state."}, "notes": ["A learned potential took the relaxation's first steps, and DFT finished it. No distortion of lower symmetry was looked for, except any that an order of spins or orbitals brings, so the crystal may be unstable against one.", "The values with spin–orbit coupling rest on a further run, with no atom moved. All the others leave it out. In our tests on six compounds, our DFT code and VASP differed by 0.01 eV per atom on average in the coupling's effect on the formation energy.", "The hull is built from a list of measured and predicted phases of these elements, in the same method. Most of those were relaxed by a learned potential and then loosely by DFT, which in a few left the potential's cell as it was.", "In our tests the cohesive energies of 22 transition metals missed by 0.4 eV per atom on average, and a compound carries its elements' errors in proportion.", "The formation energy is relative to bcc K, bcc Na, fcc Pt and black P (measured enthalpies usually start from red P or else from white P, which lies higher).", "Our list of phases has no other structure of this formula, so none was compared."], "caution": "Some of these results are doubtful; see the notes after them.", "values": {"formation_energy_eV_per_atom": -0.652, "energy_above_hull_meV_per_atom": 44, "cohesive_energy_eV_per_atom": 3.53, "band_gap_eV": 0.43, "gap_is_direct": false, "least_direct_gap_eV": 0.68, "density_g_per_cm3": 4.61, "volume_Å3_per_atom": 22.97, "magnetic_order": "none", "formation_energy_with_spin_orbit_eV_per_atom": -0.637, "band_gap_with_spin_orbit_eV": 0.39, "least_direct_gap_with_spin_orbit_eV": 0.65, "dimensions_of_bonding": 3, "is_polar": false, "nearest_neighbours_Å": {"P–P": 2.18, "Pt–P": 2.4, "Na–P": 2.89, "K–P": 3.39}, "neighbours": {"K": "8 P (2 at 3.39, 2 at 3.58 and 4 at 3.64 Å) and 2 Na at 3.42 Å [distorted KP₈ cube]", "Na": "6 P (2 at 2.89 and 4 at 3.35 Å) and 2 Pt at 2.95 Å", "Pt": "4 P at 2.40 Å, 2 Na at 2.95 Å and 2 Pt at 3.00 Å", "P": "1 P at 2.18 Å, 2 Pt at 2.40 Å, 3 Na (1 at 2.89 and 2 at 3.35 Å) and 4 K (1 at 3.39, 1 at 3.58 and 2 at 3.64 Å)"}, "shortest_distances_of_other_pairs_Å": {"K–Pt": 3.67, "K–K": 3.81}, "lowest_mixture_of_other_formulas": [{"formula": "Na2PtP2", "space_group": "P2_1/c", "share_of_atoms": 0.5, "formation_energy_eV_per_atom": -0.712, "structure_is_from": "our own calculations"}, {"formula": "KPtP", "space_group": "P2_13", "share_of_atoms": 0.3, "formation_energy_eV_per_atom": -0.759, "structure_is_from": "Alexandria"}, {"formula": "KP", "space_group": "P2_12_12_1", "share_of_atoms": 0.2, "formation_energy_eV_per_atom": -0.557, "structure_is_from": "the Materials Project"}], "energy_above_that_mixture_meV_per_atom": 44}, "structure": {"cell": {"a": 6.27, "b": 12.227, "c": 5.991}, "sites": [["K", "4c", 0, 0.4039, 0.25], ["Na", "4c", 0, 0.7918, 0.25], ["Pt", "4a", 0, 0, 0], ["P", "8g", 0.174, 0.1248, 0.25]], "relaxed_in": "r²SCAN", "before_relaxation": {"source": "a calculated one, made by putting other elements into a structure from the Materials Project or the Crystallography Open Database and relaxing it with the learned potential PET-OMat", "space_group": "Cmcm", "cell": {"a": 6.366, "b": 12.102, "c": 6.214}, "sites": [["K", "4c", 0, 0.4043, 0.25], ["Na", "4c", 0, 0.7889, 0.25], ["Pt", "4a", 0, 0, 0], ["P", "8g", 0.1712, 0.123, 0.25]]}}, "notes_on_the_results": {"notes": ["With a gap as narrow as this crystal's, r²SCAN can put the wrong valley lowest, as it does in Ge.", "Through its 6 P, Na shares edges with 6 Na and 4 Pt, and corners with 4 Pt. Through its 4 P, Pt shares edges with 4 Na and 2 Pt, and corners with 4 Na. That count leaves out K.", "No moments survive from a start with parallel spins.", "The band gap is indirect, from the zone-boundary point k = (0, 1, 0) to Γ. The least direct gap lies at Γ. Here k is in the reciprocal axes of the conventional cell.", "In r²SCAN, a gap as narrow as this crystal's is often half the real one, or less."]}, "run_times": {"relaxation_and_ground_state": ["The learned potential PET-MAD, first guess at the structure, which DFT may not use (10 atoms): 12 s on 4 vCPUs (Intel Xeon).", "Our DFT code, r²SCAN single point, 4 runs (10 atoms): from 9 s (48 k-points, spin-polarised) to 22 s (256 k-points) on 4 vCPUs, summing to 57 s.", "Our DFT code, r²SCAN relaxation (10 atoms, 200 k-points, 6 steps): 7 s on 16 vCPUs (AMD EPYC).", "Our DFT code, r²SCAN single point with band energies (10 atoms, 96 k-points, bands at 114 k-points): 6 s on 16 vCPUs (Intel Xeon).", "Our DFT code, r²SCAN single point with band energies (10 atoms, 96 k-points, bands at 8 k-points): 12 s on 4 vCPUs (Intel Xeon).", "Our DFT code, r²SCAN+SOC single point with band energies (10 atoms, 48 k-points, bands at 11 k-points): 6 s on 16 vCPUs (AMD EPYC).", "Together these used 10 vCPU-minutes."]}}